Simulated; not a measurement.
{"formula": "Ti6CrGa2", "space_group": "P-62m", "property": "orbital make-up of the electronic states", "method": {"name": "r²SCAN, with Löwdin's projections of the states", "program": "our DFT code", "known_error": "In our tests on 61 crystals, our DFT code and VASP agreed within 0.05 eV on a centre and 1 point on a share nine times in ten, but another choice of orbitals often changes a share by 10 to 60% of itself, and typically moves a centre by 0.1 eV, or by 0.3 for an early metal's d and 0.7 for a metal's p."}, "notes": ["Our DFT code projects the states on free atoms' orbitals, made orthogonal by Löwdin's method, and our own script averages over energy, so counts and shares are approximate.", "A shell's centre is the mean energy of the middle 80% of its filled states, over all its element's atoms, and its marks are the means around their 10% and 90% points. Its count includes its share of the bonds, so a formally empty shell has one too.", "Energies are from the Fermi level, and states are counted down to −17 eV. A shell may have gaps between its marks, so its centre is a mean and needn't be a level. Weight in a distant band can pull a mark far out, and the centre too.", "Densities of states are of both spins, and are converged to about 5%, except beside narrow peaks and in dips. Those at the Fermi level are averaged over about 0.1 eV, so beside a steep edge they take in its tail.", "The rest of the states lies in shells that aren't named, such as most elements' outer s, or in no orbital, as between the atoms. Most metals' empty p shells aren't projected on, so their neighbours' counts and shares take in part of that weight.", "The remaining notes are on the crystal's structure and ground state.", "r²SCAN puts the magnetic metals Cr, Fe and Co too low in energy beside many of their compounds, so one that has been made can seem unstable, most of all where that element is among its competing phases.", "r²SCAN can give a metal moments that are too large, or that the real one lacks, and can choose the wrong order."], "caution": "The crystal's structure or ground state is in some doubt; see the notes after the results.", "structure": {"cell": {"a": 7.34, "c": 3.177}, "sites": [["Ti", "3f", 0.3874, 0, 0], ["Ti", "3g", 0.7357, 0, 0.5], ["Cr", "1a", 0, 0, 0], ["Ga", "2d", "1/3", "2/3", 0.5]], "relaxed_in": "r²SCAN", "starting_structure": "a calculated one from the Alexandria database"}, "values": {"filled_shells": {"Ti 3d": {"electrons_per_atom": 2.9, "centre_eV": -1.26, "lower_mark_eV": -3.1, "upper_mark_eV": -0.3}, "Cr 3d": {"electrons_per_atom": 5.1, "centre_eV": -2.03, "lower_mark_eV": -2.8, "upper_mark_eV": -0.8}, "Ga 4s": {"electrons_per_atom": 1.3, "centre_eV": -6.53, "lower_mark_eV": -8.1, "upper_mark_eV": -3.2}, "Ga 4p": {"electrons_per_atom": 2.7, "centre_eV": -2.29, "lower_mark_eV": -4.9, "upper_mark_eV": -0.8}}, "states_at_the_fermi_level_per_eV_per_atom": 0.62, "mean_states_per_eV_per_atom_in_ranges_from_the_fermi_level": {"−1.5 to 0 eV": 1.17, "−0.3 to 0 eV": 0.89, "0 to 0.3 eV": 0.73, "0 to 1.5 eV": 0.93}, "shares_at_the_fermi_level_percent": {"Ti 3d": 77, "Ga 4p": 7, "Cr 3d": 4, "the rest": 12}, "states_at_the_fermi_level_per_eV_per_atom_of_its_element": {"Ti 3d": 0.71, "Cr 3d": 0.2, "Ga 4s": 0.011, "Ga 4p": 0.2}}, "ground_state": {"method": "r²SCAN", "program": "our DFT code", "energy_above_hull_meV_per_atom": 71, "magnetic_order": "antiferromagnetic"}, "notes_on_the_results": {"notes": ["Within 1.5 eV of the Fermi level the density of states, per eV and atom and averaged over about 0.1 eV, is highest (1.47) at −0.90 eV. It stays above half of that from −1.53 to −0.03 eV, which reaches beyond those 1.5 eV. Within 1.5 eV of the Fermi level it is lowest (0.61) at +0.05 eV.", "The remaining notes are on the crystal's structure and ground state.", "In its magnetic order, a distortion shifts atoms by up to 0.01 Å, which is averaged out in the structure that is given."]}, "run_times": {"this_property": ["Our DFT code, r²SCAN single point with density of states (18 atoms, 6×6×6 k-mesh, 12×12×12 k-mesh for the density of states, spin-polarised): 10 min on 16 vCPUs (Intel Xeon)."]}}